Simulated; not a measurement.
{"formula": "La6RhIr2Pt", "space_group": "R3", "property": "optical response and colour of a metal", "method": {"name": "r²SCAN", "program": "dft", "known_error": "In our tests on 21 metals, its reflectance near 633 nm missed the measured one by 4 percentage points in the median, but by 19 to 28 in copper, TiN and AuAl₂, and in an earlier test by 38 in VN."}, "notes": ["The spectrum is that of independent particles, without local fields or spin–orbit coupling. The free electrons' damping isn't calculated, but taken as 0.1 eV. The transitions between bands are smeared by 0.1 eV, and their lifetimes, which would smooth peaks and dips, are left out.", "A reflectance is a flat surface's at normal incidence, and the colour is that of its mirror reflection in daylight. They and ε are means over polarisations. The film is free-standing and has that mean ε, and the sunlight is AM1.5G. The sphere is far smaller than the wavelength, and a value for a range is a mean over photon energy. The dip is the lowest clear local minimum from 390 to 750 nm, and its place is only rough.", "r²SCAN misplaces the f levels of La, so the transitions from or to them are unreliable.", "The lowest plasmon is taken as the first energy at which ε₁ rises through zero with an ε₂ under 2, or under 5 if that zero is sharp. The strongest peak of energy loss can lie far higher. Over 8 eV ε₁ often grazes zero, so the plasmon can be many eV wide, and another zero could have counted. Its energy hasn't been tested against measurement."], "structure": {"cell": {"a": 7.248, "c": 20.035}, "sites": [["La", "9b", -0.0017, 0.3293, 0], ["La", "9b", 0.0024, 0.658, 0.8353], ["Rh", "3a", 0, 0, 0.2515], ["Ir", "3a", 0, 0, 0.0837], ["Ir", "3a", 0, 0, 0.5844], ["Pt", "3a", 0, 0, 0.7526]], "relaxed_in": "r²SCAN", "starting_structure": "a calculated one from the Alexandria database"}, "values": {"unscreened_plasma_energy_of_free_electrons_eV": 2.37, "polarisation_of_plasmon_and_onset": "none, as they are those of the mean ε", "lowest_plasmon_eV": 10.67, "interband_onset_eV": null, "reflectance_percent": {"450 nm": 46, "550 nm": 45, "633 nm": 41, "650 nm": 43}, "permittivity_at_633_nm": {"ε1": 2.6, "ε2": 12}, "dip_in_reflectance": {"wavelength_nm": 610, "reflectance_percent": 40}, "interband_ε2": {"0.5 eV": 48, "0.75 eV": 37, "1 eV": 32, "1.25 eV": 26, "1.5 eV": 21, "2 eV": 12, "3 eV": 14, "5 eV": 8.3}, "colour_CIELAB": {"L*": 72, "a*": -1, "b*": -2, "C*": 3}, "sunlight_absorbed_by_an_opaque_piece_percent": 48, "daylight_through_a_10_nm_film_percent": 31, "width_of_hyperbolic_range_eV": 0.0, "absorption_of_a_small_sphere_in_water_um2_per_um3": {"400 to 700 nm": 15, "700 to 1350 nm": 6.5}, "mean_interband_ε2_from_800_to_2500_nm": 32}, "ground_state": {"method": "r²SCAN", "program": "dft", "energy_above_hull_meV_per_atom": 35, "magnetic_order": "none"}, "notes_on_the_results": {"notes": ["The mean ε₁ first rises through zero at 0.58 eV, but with an ε₂ of 46 that is too damped to count as a plasmon. The lowest zero that is sharp, or has little loss, is the plasmon at 10.67 eV.", "The mean ε₂ of the transitions between bands is already over 1 at 0.3 eV, the lowest energy that is looked at, so no onset is given. A clear window, in which it stays under 1 just above the plasmon, is looked for only where the plasmon lies under 5 eV.", "At 633 nm, depending on the polarisation, it reflects 39% across c and 47% along c, a contrast of 9 points by the unrounded values.", "Between 0.5 and 5 eV, a small sphere of it in water absorbs with its most prominent peak at 1.91 eV, where its cross-section for each volume is 14 μm² per μm³ and ε is 1.8 + 11i for the polarisation that absorbs most. By 5 eV that cross-section has risen further, to 65. The sphere's plasmon needs ε₁ near −3.5 and a small ε₂.", "From 2.69 eV to 3.45 eV, ε₁ is negative for one polarisation and positive for another, and that is the widest of several such stretches. But to count as hyperbolic it has to be larger in size than ε₂ in both, and no such range is 0.05 eV wide. Within that stretch it comes nearest at 3.08 eV, where ε is 4.3 + 15i across c and −2.0 + 14i along c."]}, "run_times": {"this_property": ["r²SCAN single point with independent-particle optics (10 atoms, 6×6×6 k-mesh, 243 bands, k·p interpolation between the k-points): 6.3 min on 4 vCPUs (Intel Xeon)."]}}